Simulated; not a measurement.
{"formula": "RhZnAl2", "space_group": "I-4m2", "property": "optical response and colour of a metal", "method": {"name": "r²SCAN", "program": "dft", "known_error": "In our tests on 21 metals, its reflectance near 633 nm missed the measured one by 4 percentage points in the median, but by 19 to 28 in copper, TiN and AuAl₂, and in an earlier test by 38 in VN."}, "notes": ["The spectrum is that of independent particles, without local fields or spin–orbit coupling. The free electrons' damping isn't calculated, but taken as 0.1 eV. The transitions between bands are smeared by 0.1 eV, and their lifetimes, which would smooth peaks and dips, are left out.", "A reflectance is a flat surface's at normal incidence, and the colour is that of its mirror reflection in daylight. They and ε are means over polarisations. The film is free-standing and has that mean ε, and the sunlight is AM1.5G. The sphere is far smaller than the wavelength, and a value for a range is a mean over photon energy. The dip is the lowest clear local minimum from 390 to 750 nm, and its place is only rough.", "The lowest plasmon is taken as the first energy at which ε₁ rises through zero with an ε₂ under 2, or under 5 if that zero is sharp. The strongest peak of energy loss can lie far higher. Over 8 eV ε₁ often grazes zero, so the plasmon can be many eV wide, and another zero could have counted. Its energy hasn't been tested against measurement."], "structure": {"cell": {"a": 3.752, "c": 7.879}, "sites": [["Rh", "2a", 0, 0, 0], ["Zn", "2c", 0, 0.5, 0.25], ["Al", "2b", 0, 0, 0.5], ["Al", "2d", 0, 0.5, 0.75]], "relaxed_in": "r²SCAN", "starting_structure": "a calculated one from the Alexandria database"}, "values": {"unscreened_plasma_energy_of_free_electrons_eV": 5.85, "least_unscreened_plasma_energy_over_polarisations_eV": 4.83, "polarisation_of_plasmon_and_onset": "across c", "lowest_plasmon_eV": 17.22, "interband_onset_eV": null, "reflectance_percent": {"450 nm": 44, "550 nm": 44, "633 nm": 48, "650 nm": 48}, "permittivity_at_633_nm": {"ε1": 1.8, "ε2": 15}, "dip_in_reflectance": {"wavelength_nm": 390, "reflectance_percent": 41}, "interband_ε2": {"0.5 eV": 23, "0.75 eV": 14, "1 eV": 8.5, "1.25 eV": 16, "1.5 eV": 17, "2 eV": 14, "3 eV": 13, "5 eV": 16}, "colour_CIELAB": {"L*": 73, "a*": 2, "b*": 2, "C*": 3}, "sunlight_absorbed_by_an_opaque_piece_percent": 46, "daylight_through_a_10_nm_film_percent": 32, "width_of_hyperbolic_range_eV": 0.0, "absorption_of_a_small_sphere_in_water_um2_per_um3": {"400 to 700 nm": 15, "700 to 1350 nm": 7.3}, "mean_interband_ε2_from_800_to_2500_nm": 15}, "ground_state": {"method": "r²SCAN", "program": "dft", "energy_above_hull_meV_per_atom": 86, "magnetic_order": "none"}, "notes_on_the_results": {"notes": ["The free electrons' plasma energy is 5.85 eV (6.3 across c and 4.8 along c). The plasmon is given for light polarised across c, where the crystal conducts best. That polarisation's ε₁ first rises through zero at 2.13 eV, but with an ε₂ of 14 that is too damped to count as a plasmon. The lowest zero that is sharp, or has little loss, is the plasmon at 17.22 eV.", "Up to 8 eV, the mean ε₂ of the transitions between bands has local peaks of 30 at 0.4 eV, 18 at 1.4 eV, 17 at 3.7 eV and 16 at 5.0 eV. For light polarised across c, the ε₂ of the transitions between bands is already over 1 at 0.3 eV, the lowest energy that is looked at, so no onset is given. A clear window, in which it stays under 1 just above the plasmon, is looked for only where the plasmon lies under 5 eV.", "At 633 nm, by axis, ε is −1.2 + 15i across c and 7.8 + 14i along c. Depending on the polarisation, it reflects 51% across c and 42% along c, a contrast of 9 points.", "The absorption of a small sphere of it in water has no strong, clear peak between 0.5 and 5 eV, but rises to 34 μm² per μm³ by 5 eV. The sphere's plasmon needs ε₁ near −3.5 and a small ε₂.", "From 1.02 eV to 2.12 eV, ε₁ is negative for one polarisation and positive for another, and that is the widest of several such stretches. But to count as hyperbolic it has to be larger in size than ε₂ in both, and no such range is 0.05 eV wide. Within that stretch it comes nearest at 1.12 eV, where ε is −9.4 + 15i across c and 6.0 + 10i along c."]}, "run_times": {"this_property": ["r²SCAN single point with independent-particle optics (4 atoms, 1,024 k-points, 41 bands, k·p interpolation between the k-points): 42 s on 4 vCPUs (Intel Xeon)."]}}